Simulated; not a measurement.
{"formula": "C8H4CuN4NiS4", "space_group": "P4_2/mmc", "property": "lattice thermal conductivity", "of": {"temperature_K": 300}, "method": {"name": "the phonons' Boltzmann equation with three-phonon, four-phonon and isotope scattering but none by electrons or spins, and wave-like tunnelling between branches, on forces from r²SCAN+rVV10", "program": "The DFT code, and phono3py 4.13, with our own scripts for the force constants, the four-phonon rates and the isotopes' scattering", "known_error": "In our test on six metals, against the lattice's part in published calculations that have the electrons' scattering, three came within 15% and three were about 2 to 4 times too high, and four carbides and nitrides that we checked for their high values were 4 to 9 times too high. Our first tests had four-phonon rates from the quartic constants alone. With this record's method, on r²SCAN's or r²SCAN+rVV10's forces from the DFT code, 68 crystals' conductivities near 300 K lay a median of 12% above their measured values, and missed them by a factor of 1.3 on average. Most of those have no molecular ion. With these four-phonon rates, θ-TaN's comes out at half its measured value."}, "notes": ["The conductivity is a mean over directions, for the perfect lattice as it is at 0 K, whether or not that survives to this temperature.", "The force constants were fitted to the forces in 32 randomly displaced supercells, without the long-range forces of Born charges, which need a gap.", "The forces are those of the ferromagnetic state that was calculated, at 0 K. Heat that the spins carry is left out, and so is their scattering of phonons. That scattering would lower the lattice's part, above all where the spins are disordered.", "The strongest bonds set the cubic forces' share, which says little of a loosely held atom.", "The carriers' medians are weighted by the heat that each mode carries, and that of the free path needn't be the product of the other two. These medians follow whichever modes still carry the heat, so more scattering can raise them.", "Branches are counted from the lowest at each wavevector.", "The phonons' mesh has 75 wavevectors, and a listed mode's share of the heat is that of all its equivalent wavevectors together. The modes nearest Γ also stand for the longer waves that the mesh misses, so their shares, and those of the lowest frequencies, depend on the mesh. The four-phonon rates are sampled at random, so the lifetime and share of a mode that is scattered mostly that way can be far off.", "Tunnelling between branches is in the conductivity, and is left out of the shares of the heat and of the medians.", "Hydrogen's zero-point motion is large, and its effect on the force constants is left out. In our test, r²SCAN gave LiH 1.5 times its measured conductivity, and NaH 3 times a pressed pellet's.", "An element's sites are numbered in the order in which the structure lists them.", "The heat capacity and the diffusivity too are the vibrations' alone.", "The supercells' electrons are smeared by 0.2 eV, which weakens any anomaly that comes from the Fermi surface.", "Wavevectors q are in the reciprocal axes of the conventional cell.", "The remaining notes are on the crystal's structure and ground state.", "Without a U, r²SCAN+rVV10 can turn an insulating salt or complex with moments into a metal.", "r²SCAN+rVV10 can give a metal moments that are too large, or that the real one lacks, and can choose the wrong order."], "caution": "Some of these results are doubtful; see the notes after them.", "values": {"conductivity_W_per_m_K": 1.3, "conductivity_by_axis_W_per_m_K": {"a": 1.3, "b": 1.3, "c": 1.2}, "isotopically_pure_conductivity_W_per_m_K": 1.3, "conductivity_in_100_nm_grains_W_per_m_K": 1.2, "conductivity_by_axis_within_one_100_nm_grain_W_per_m_K": {"a": 1.2, "b": 1.2, "c": 1.0}, "frequency_below_which_heat_is_carried_in_100_nm_grains_cm-1": {"50%": 63, "90%": 225}, "percent_of_heat_by_the_lowest_three_branches_in_100_nm_grains": 27, "lattice_thermal_diffusivity_mm2_per_s": 1.0, "isochoric_heat_capacity_MJ_per_m3_K": 1.23, "heat_carriers": {"median_free_path_nm": 6.5, "median_speed_km_per_s": 2.1, "median_lifetime_ps": 2.2, "percent_of_heat_capacity_that_carries_half_the_heat": 3.9}, "frequency_below_which_heat_is_carried_cm-1": {"50%": 62, "90%": 223}, "percent_of_heat_by_frequency_cm-1": {"0 to 50": 41, "50 to 100": 30, "100 to 150": 5, "150 to 200": 8, "200 to 250": 9, "250 to 300": 3, "over 300": 3}, "percent_of_heat_by_branch": {"1": 12, "2": 8, "3": 9, "4": 7, "5": 6, "6": 6, "7 to 132": 52}, "modes_that_carry_the_most_heat": [{"branch": 3, "at": "q = (1/5, 0, 1/3)", "equivalent_wavevectors": 8, "frequency_cm-1": 26, "speed_km_per_s": 2.6, "lifetime_ps": 10.0, "percent_of_heat": 7.1}, {"branch": 7, "at": "q = (2/5, 1/5, 1/3)", "equivalent_wavevectors": 16, "frequency_cm-1": 63, "speed_km_per_s": 4.2, "lifetime_ps": 2.2, "percent_of_heat": 5.4}, {"branch": 8, "at": "q = (2/5, 1/5, 1/3)", "equivalent_wavevectors": 16, "frequency_cm-1": 66, "speed_km_per_s": 4.0, "lifetime_ps": 1.9, "percent_of_heat": 4.1}, {"branch": 1, "at": "q = (1/5, 1/5, 1/3)", "equivalent_wavevectors": 8, "frequency_cm-1": 27, "speed_km_per_s": 2.1, "lifetime_ps": 9.1, "percent_of_heat": 3.5}, {"branch": 6, "at": "q = (2/5, 1/5, 0)", "equivalent_wavevectors": 8, "frequency_cm-1": 61, "speed_km_per_s": 4.3, "lifetime_ps": 2.6, "percent_of_heat": 3.4}, {"branch": 1, "at": "q = (1/5, 0, 1/3)", "equivalent_wavevectors": 8, "frequency_cm-1": 11, "speed_km_per_s": 1.2, "lifetime_ps": 16, "percent_of_heat": 2.6}, {"branch": 5, "at": "q = (0, 0, 1/3)", "equivalent_wavevectors": 2, "frequency_cm-1": 26, "speed_km_per_s": 3.6, "lifetime_ps": 9.8, "percent_of_heat": 2.5}, {"branch": 7, "at": "q = (1/5, 0, 1/3)", "equivalent_wavevectors": 8, "frequency_cm-1": 62, "speed_km_per_s": 4.6, "lifetime_ps": 1.5, "percent_of_heat": 2.3}], "heat_capacity_weighted_anharmonic_linewidth_percent_of_frequency": 2.2, "cubic_forces_at_classical_thermal_displacements_percent_of_harmonic": 12, "four_phonon_percent_of_heat_carrying_phonons_scattering": 18, "tunnelling_percent_of_conductivity": 18}, "structure": {"cell": {"a": 6.797, "c": 16.152}, "sites": [["Cu", "2e", 0, 0, 0.25], ["Ni", "2c", 0, 0.5, 0], ["C", "8o", 0, 0.399, 0.3285], ["C", "8o", 0, 0.395, 0.1853], ["N", "8o", 0, 0.2961, 0.2569], ["H", "8o", 0, 0.3154, 0.3853], ["S", "8o", 0, 0.273, 0.0927]], "relaxed_in": "r²SCAN+rVV10", "starting_structure": "a measured one from the Crystallography Open Database"}, "ground_state": {"method": "r²SCAN+rVV10", "program": "dft", "energy_above_hull_meV_per_atom": 255, "magnetic_order": "ferromagnetic", "kind_of_order_is_decided_in_this_method": false}, "notes_on_the_results": {"notes": ["The isotopes' scattering is by Tamura's formula, with each atom's density of modes from our own sum over 7,575 wavevectors, in place of phono3py's widths.", "The four-phonon rates are our own sum of the golden rule. Beside the quartic constants, their amplitude has the cubic ones in second order, which cancel much of the quartic term where stiff bonds swing.", "Resonances, which the three-phonon rates already count, are subtracted from the four-phonon ones, and a rate that then falls below zero is set to zero.", "In r²SCAN+rVV10 the crystal has no gap, or one of under 0.1 eV. Heat that electrons carry, which is most of a good metal's, is left out, and so is their scattering of phonons. In our test, InAs, InSb and black phosphorus, whose calculated gaps are under 0.1 eV, came within 13% of their measured conductivities. Cu, TiC and θ-TaN came within 15% of the lattice's part in published calculations that have that scattering, but W was 4 times as high. Al was about 2 to 3.5 times as high as published even without it. TiN, HfN, TaC and NbC, which were checked for their high values, were 4 to 9 times as high as published lattice parts.", "The conductivity may not be converged, since the mesh of phonons has only 75 wavevectors.", "The conductivity would be 22% higher without four-phonon scattering, and 7% lower in the relaxation-time approximation.", "Our own correction for the longest sound waves, which phono3py's mesh samples poorly, gives 8% of the conductivity.", "The grains' walls are taken to scatter every phonon. The conductivity in grains includes 0.23 W/(m K) of tunnelling, which was calculated again with the walls' scattering added to the modes' widths. The values by axis within one grain include tunnelling.", "Tunnelling isn't calculated again for the mean values without four-phonon scattering and with one isotope of each element, but is held at 0.23 W/(m K).", "By the fitted force constants, the lowest optical mode at Γ is 29 cm⁻¹, moving the atoms mostly perpendicular to c, with 31% of its kinetic energy on C (17% on C1 and 13% on C2), 28% on S, 21% on Cu and 19% on N; and the lowest mode of the waves that double the cell, at Z, is 14 cm⁻¹, moving the atoms mostly perpendicular to c, with 29% of its kinetic energy on S, 27% on C (15% on C1 and 12% on C2), 17% on Cu and 16% on N. Under 40 cm⁻¹ the fit can be off by tens of cm⁻¹, and can hide a weak instability. A mode can be low because its atoms are heavy, so these shares needn't show which atom is held most loosely.", "In its harmonic spectrum, by frozen waves, a mode at Γ or on the zone's boundary is too soft, beside the calculation's noise, to be sure of its frequency or that it's real.", "The remaining notes are on the crystal's structure and ground state.", "The magnetic order is undecided, since the lowest states are too close to rank with confidence.", "The ground state's Fermi level lies about 0.3 eV below a gap of about 0.7 eV, with 2 holes between them for every 44 atoms."]}, "run_times": {"this_property": ["Drawing of randomly displaced supercells: 3 s on 4 vCPUs (AMD EPYC).", "r²SCAN+rVV10 single point, 36 runs (spin-polarised): from 2.0 min (132 atoms, 12 k-points) to 10 min (220 atoms, 12 k-points) on 16 vCPUs, summing to 2.9 h.", "phono3py and our own script, phonon Boltzmann transport with three-phonon scattering and randomly sampled four-phonon processes, after a fit of force constants to given forces (44 atoms, 75 three-phonon q-points): 32 min on 16 vCPUs (AMD EPYC).", "Together these used 54 vCPU-hours."]}}